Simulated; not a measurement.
{"formula": "CuScTiS4", "space_group": "Imma", "property": "Seebeck coefficient against doping and temperature", "of": {"carriers": "holes"}, "method": {"name": "Boltzmann equation at a constant relaxation time, on r²SCAN's bands with spin–orbit coupling", "program": "The DFT code and BoltzTraP2 26.3.1", "known_error": "In our tests on six undoped semimetals at 300 K, it had the wrong sign in four, and missed the measured coefficients by 9 to 177 μV/K. In later tests with the DFT code on ScAs and WSi₂, whose bands overlap by over 1 eV, it had the right signs, and missed their small coefficients by up to 7 μV/K. In our tests on 18 doped crystals with gaps under 1 eV in r²SCAN, it missed 76 measured coefficients by 24 μV/K in the median, and nine in ten by under 100."}, "notes": ["BoltzTraP2 interpolated the bands from 271 k-points that symmetry leaves distinct, and misses further points near the edges by about 4 meV.", "Each mass is that of one parabolic band with as many holes and the same conductivity or Seebeck coefficient. Those are of the holes alone, and count the undoped crystal's own among them.", "The values without an axis are for grains of all orientations side by side.", "While one sign of carrier conducts, the coefficient depends on how the relaxation time changes with energy, and not on its length. The second set of values has scattering in proportion to the density of states, which in doped crystals missed measurements by more, nearly always falling short, and sometimes had the wrong sign. Among undoped semimetals it had the measured sign in CoSi, NbP, NbAs, TaAs and ScAs, but on r²SCAN's bands not in Fe₂VAl.", "Doping only moves the Fermi level in the static crystal's bands, which is crude at 10²¹ per cm³. Phonon drag and polarons are left out, and whether the crystal can be so doped or so heated isn't calculated.", "The remaining notes are on the crystal's structure and ground state.", "r²SCAN puts Cu's and Ag's filled d levels too high, so such a compound's gap is typically 0.6 to 1.1 eV too narrow, and can close."], "caution": "Some of these results are doubtful; see the notes after them.", "values": {"net_doping_per_cm3": [1e+18, 1e+19, 1e+20, 1e+21], "seebeck_coefficient_microvolt_per_K": {"300 K": [22, 36, 91, 44], "600 K": [34, 42, 105, 83], "900 K": [39, 43, 82, 110]}, "seebeck_coefficient_with_scattering_by_density_of_states_microvolt_per_K": {"300 K": [8, 9, 11, 16], "600 K": [14, 14, 22, 29], "900 K": [21, 21, 27, 36]}, "seebeck_coefficient_by_axis_microvolt_per_K": {"a": {"300 K": [47, 55, 72, 41], "600 K": [15, 23, 83, 78], "900 K": [-7, -2, 41, 102]}, "b": {"300 K": [-26, -7, 112, 45], "600 K": [12, 22, 104, 86], "900 K": [41, 45, 86, 113]}, "c": {"300 K": [28, 43, 105, 45], "600 K": [93, 99, 138, 86], "900 K": [116, 119, 141, 116]}}, "conductivity_over_relaxation_time_1e18_per_ohm_m_s": {"300 K": [3.3, 3.4, 6.0, 38], "600 K": [6.1, 6.2, 7.7, 36], "900 K": [11, 11, 12, 35]}, "conductivity_over_relaxation_time_by_axis_1e18_per_ohm_m_s": {"a": {"300 K": [4.6, 4.8, 8.6, 40], "600 K": [8.1, 8.2, 9.9, 39], "900 K": [14, 14, 15, 37]}, "b": {"300 K": [2.7, 2.6, 4.2, 37], "600 K": [5.6, 5.6, 6.6, 35], "900 K": [9.8, 9.8, 11, 33]}, "c": {"300 K": [2.6, 2.6, 5.0, 37], "600 K": [4.7, 4.8, 6.5, 35], "900 K": [7.9, 8.0, 9.4, 34]}}, "undoped_seebeck_coefficient_microvolt_per_K": {"300 K": 21, "600 K": 33, "900 K": 38}, "undoped_seebeck_coefficient_with_scattering_by_density_of_states_microvolt_per_K": {"300 K": 8, "600 K": 13, "900 K": 21}, "undoped_seebeck_coefficient_by_axis_microvolt_per_K": {"a": {"300 K": 46, "600 K": 14, "900 K": -7}, "b": {"300 K": -28, "600 K": 11, "900 K": 41}, "c": {"300 K": 27, "600 K": 93, "900 K": 116}}, "undoped_conductivity_over_relaxation_time_1e18_per_ohm_m_s": {"300 K": 3.3, "600 K": 6.1, "900 K": 11}, "undoped_conductivity_over_relaxation_time_by_axis_1e18_per_ohm_m_s": {"a": {"300 K": 4.5, "600 K": 8.1, "900 K": 14}, "b": {"300 K": 2.7, "600 K": 5.6, "900 K": 9.8}, "c": {"300 K": 2.6, "600 K": 4.7, "900 K": 7.9}}, "undoped_carriers_of_each_sign_per_cm3": {"300 K": 2.3e+19, "600 K": 6.5e+19, "900 K": 1.4e+20}, "fermi_level_below_the_valence_band_top_eV": {"300 K": [0.03, 0.03, 0.09, 0.29], "600 K": [0.02, 0.03, 0.07, 0.27], "900 K": [0.03, 0.03, 0.06, 0.25]}, "conductivity_mass_in_electron_masses": {"300 K": [0.4, 0.41, 0.51, 0.75], "600 K": [0.55, 0.56, 0.59, 0.78], "900 K": [0.67, 0.67, 0.69, 0.83]}, "seebeck_mass_in_electron_masses": {"300 K": [0.65, 0.67, 0.89, 1.5], "600 K": [1.0, 1.0, 1.1, 1.5], "900 K": [1.2, 1.2, 1.3, 1.4]}, "highest_power_factor_over_relaxation_time_1e10_W_per_m_K2_s": {"300 K": 8.6, "600 K": 26, "900 K": 42}, "doping_at_that_power_factor_per_cm3": {"300 K": 4e+20, "600 K": 7e+20, "900 K": 1e+21}, "seebeck_coefficient_at_that_power_factor_microvolt_per_K": {"300 K": 70, "600 K": 97, "900 K": 110}, "with_a_coefficient_of_at_least_100_microvolt_per_K": {"highest_power_factor_over_relaxation_time_1e10_W_per_m_K2_s": {"600 K": 26}, "doping_at_that_power_factor_per_cm3": {"600 K": 7e+20}, "seebeck_coefficient_at_that_power_factor_microvolt_per_K": {"600 K": 100}}, "overlap_of_these_bands_eV": 0.09}, "structure": {"cell": {"a": 7.133, "b": 7.26, "c": 10.209}, "sites": [["Cu", "4e", 0, 0.25, 0.6242], ["Sc", "4a", 0, 0, 0], ["Ti", "4c", 0.25, 0.25, 0.25], ["S", "8h", 0, 0.015, 0.2517], ["S", "8i", 0.2489, 0.25, 0.0122]], "relaxed_in": "r²SCAN", "starting_structure": "a calculated one from the Alexandria database"}, "ground_state": {"method": "r²SCAN", "program": "dft", "energy_above_hull_meV_per_atom": 0, "magnetic_order": "none"}, "notes_on_the_results": {"notes": ["The undoped crystal's own electrons and holes change the coefficient by 10 μV/K or more up to 10²⁰ per cm³ at 300 K, up to 10²⁰ at 600 K and up to 10²⁰ at 900 K, and the second set's often at heavier doping and lower temperature too. Those values hang on the overlap, and on giving electrons and holes the same relaxation time. r²SCAN can close a real gap. HSE06 gives these bands a gap of 0.34 eV.", "The bands have an overlap of 0.09 eV, against an overlap of 0.10 eV without spin–orbit coupling. A narrow gap or an overlap can change much with the method, and these results with it.", "Within 0.3 eV of their top, the valence bands have maxima at a point near k = (0, 0.11, 0) (2 valleys) and at a point near k = (0, 0, 0.11) (2 valleys). Here k is in the reciprocal axes of the conventional cell. Valleys with a barrier of under 15 meV between them count as one.", "If the real crystal has a gap, even HSE06 may leave it too narrow or closed, since the structure was relaxed without one, which can move the bonds that set it.", "The undoped values hang on the overlap, and the coefficient above all on the assumption that electrons and holes have the same relaxation time.", "The highest power factor is sought among the dopings of 10¹⁷ to 10²¹ per cm³ that give the coefficient the carriers' own sign, and leave the Fermi level within 0.5 eV of the overlap. At 900 K it is still rising at one of those limits. At 300 and 600 K its coefficient is under 100 μV/K in size, so the carriers' own conduction of heat would leave a poor thermoelectric."]}, "run_times": {"this_property": ["r²SCAN+SOC single point with band energies, 4 runs (14 atoms, 192 k-points): from 26 s (bands at 30 k-points) to 67 s (bands at 101 k-points) on 16 vCPUs, summing to 2.8 min.", "BoltzTraP2, band interpolation and Boltzmann transport (14 atoms, 12 bands, 271 irreducible k-points): 13 s on 4 vCPUs (AMD EPYC).", "BoltzTraP2, band interpolation and search for valleys (14 atoms, 12 bands, 271 irreducible k-points): 13 s on 4 vCPUs (AMD EPYC).", "Together these used 47 vCPU-minutes."]}}